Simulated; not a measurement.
{"formula": "HfZrSn4", "space_group": "Amm2", "property": "Mössbauer parameters", "of": {"nucleus": "119Sn"}, "method": {"name": "r²SCAN", "program": "dft", "known_error": "In our tests its isomer shifts missed 27 measured ones by 0.12 mm/s on average, and its splittings were typically a quarter off, and too large for tin(II)."}, "notes": ["The parameters are for atoms at rest. Velocities are for the γ ray of 23.87 keV. The splitting has the sign of eQVzz, for the excited level's tabulated quadrupole moment Q of −132 mb (Stone, IAEA, INDC(NDS)-0833, 2021). A site's number counts its element's sites in the structure's order.", "The isomer shift is against CaSnO₃ or SnO₂, from the density at the nucleus by a straight line that is fitted to the measured shifts of 27 sites. How well it ranks similar crystals hasn't been tested.", "Spin–orbit coupling is left out, which can move the gradients at and beside Hf and Sn. In our tests it moved some heavy elements' by next to nothing, and Bi's in Bi₂Se₃ by over half."], "structure": {"cell": {"a": 4.198, "b": 4.141, "c": 15.818}, "sites": [["Hf", "2a", 0, 0, 0], ["Zr", "2b", 0.5, 0, 0.2077], ["Sn", "2a", 0, 0, 0.3545], ["Sn", "2a", 0, 0, 0.6687], ["Sn", "2b", 0.5, 0, 0.5369], ["Sn", "2b", 0.5, 0, 0.8544]], "relaxed_in": "r²SCAN", "starting_structure": "a calculated one from the Open Quantum Materials Database"}, "values": {"sites": {"Sn1": {"isomer_shift_mm_per_s": 1.92, "quadrupole_splitting_mm_per_s": 1.04, "Vzz_1e21_V_per_m2": -12.5, "asymmetry": 0.12, "Vzz_axis": "along c"}, "Sn2": {"isomer_shift_mm_per_s": 2.04, "quadrupole_splitting_mm_per_s": -1.88, "Vzz_1e21_V_per_m2": 22.5, "asymmetry": 0.25, "Vzz_axis": "along c"}, "Sn3": {"isomer_shift_mm_per_s": 2.01, "quadrupole_splitting_mm_per_s": -1.98, "Vzz_1e21_V_per_m2": 23.6, "asymmetry": 0.26, "Vzz_axis": "along c"}, "Sn4": {"isomer_shift_mm_per_s": 1.92, "quadrupole_splitting_mm_per_s": 1.04, "Vzz_1e21_V_per_m2": -12.5, "asymmetry": 0.08, "Vzz_axis": "along c"}}, "mean_isomer_shift_mm_per_s": 1.97}, "ground_state": {"method": "r²SCAN", "program": "dft", "energy_above_hull_meV_per_atom": 37, "magnetic_order": "none"}, "notes_on_the_results": {"notes": ["By Löwdin's projections, Sn1's valence shell holds 1.34 s and 2.72 p electrons, of which the p orbital along the axis of Vzz holds 1.04 electrons, and the two across it 0.84 each on average; Sn2's valence shell holds 1.40 s and 2.78 p electrons, of which the p orbital along the axis of Vzz holds 0.77 electrons, and the two across it 1.01 each on average; Sn3's valence shell holds 1.38 s and 2.79 p electrons, of which the p orbital along the axis of Vzz holds 0.75 electrons, and the two across it 1.02 each on average. These counts move charge from anions to cations, so they compare only between sites with like neighbours, and to about 0.03 electron. In our tests such counts followed large changes of a gradient, but not always those of about 10%. In a few test crystals an s electron was worth about +3.6 mm/s of shift, and a p electron −0.4."]}, "run_times": {"this_property": ["r²SCAN single point with electric field gradients (6 atoms, 2,880 k-points): 30 s on 16 vCPUs (AMD EPYC).", "r²SCAN single point with electric field gradients (6 atoms, 1,350 k-points): 55 s on 4 vCPUs (AMD EPYC).", "r²SCAN single point (6 atoms, 672 k-points): 43 s on 4 vCPUs (AMD EPYC).", "Together these used 15 vCPU-minutes."]}}